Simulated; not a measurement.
{"formula": "CrAs", "space_group": "P6_3/mmc", "property": "relaxed structure and formation energy", "method": {"name": "r²SCAN", "program": "dft", "known_error": "On magnetic metals in our tests, it missed measured formation enthalpies by 0.08 eV per atom and volumes by 2% on average. Its competing phases and elements may have used any of our builds. Put on one zero, their energies agreed within 0.13 meV per atom in nine of ten, but about one magnetic run in fifty ended in another state."}, "notes": ["A learned potential took the relaxation's first steps, and DFT finished it. No distortion of lower symmetry was looked for, except any that an order of spins or orbitals brings, so the crystal may be unstable against one.", "The hull is built from a list of measured and predicted phases of these elements, in the same method. Most of those were relaxed by a learned potential and then loosely by DFT, which in a few left the potential's cell as it was.", "In our tests the cohesive energies of 22 transition metals missed by 0.4 eV per atom on average, and a compound carries its elements' errors in proportion.", "The states at the Fermi level are averaged over about 0.1 eV.", "r²SCAN puts the magnetic metals Cr, Fe and Co too low in energy beside many of their compounds, so one that has been made can seem unstable, most of all where that element is among its competing phases. In our tests, the formation energies of CoSb, Co₂P, Zr₂Co, HfCo₂, FeGe, FeSi and Cr₃Si lay about 0.1 to 0.2 eV per atom above measured ones, but those of Pt's alloys with Cr or Fe (CrPt₃, FePt, FePt₃ and Fe₃Pt) lay about as far below.", "r²SCAN can give a metal moments that are too large, or that the real one lacks, and can choose the wrong order.", "r²SCAN's large moments on Cr made several metals' volumes over 5% too large in our tests."], "caution": "Some of these results are doubtful; see the notes after them.", "values": {"formation_energy_eV_per_atom": -0.404, "energy_above_hull_meV_per_atom": 0, "cohesive_energy_eV_per_atom": 3.58, "band_gap_eV": 0.0, "states_at_fermi_level_per_eV_per_atom": 0.32, "unenhanced_sommerfeld_coefficient_mJ_per_K2_per_mol_of_atoms": 0.74, "density_g_per_cm3": 6.31, "volume_Å3_per_atom": 16.71, "magnetic_order": "antiferromagnetic", "kind_of_order_is_decided_in_this_method": true, "net_moment_μB_per_formula_unit": 0.0, "dimensions_of_bonding": 3, "is_polar": false, "nearest_neighbours_Å": {"Cr–As": 2.56}, "neighbours": {"Cr": "6 As at 2.56 Å and 2 Cr at 2.73 Å [CrAs₆ octahedron, angles 86 to 94°]", "As": "6 Cr at 2.56 Å"}, "lowest_mixture_of_other_formulas": [{"formula": "Cr4As3", "space_group": "Cm", "share_of_atoms": 0.7, "formation_energy_eV_per_atom": -0.307}, {"formula": "CrAs2", "space_group": "Pnnm", "share_of_atoms": 0.3, "formation_energy_eV_per_atom": -0.276, "structure_is_by_analogy": true}], "energy_above_that_mixture_meV_per_atom": -106}, "measured": ["The calculation began from the structure of COD 9008929 (Wyckoff, Crystal Structures, volume 1, 1963).", "Measured on CrAs (Pnma): Sommerfeld coefficient 3.5 mJ/(K² mol of atoms) (roughly).", "Measured on CrAs (MnP type, Pnma): Sommerfeld coefficient 4.55 mJ/(K²·mol of atoms) (polycrystal, specific heat).", "Measured on CrAs (Pnma): band gap 0 eV (a metal, no gap).", "Measured on CrAs (MnP type, Pnma): band gap 0 eV (a metal, no gap).", "Measured on CrAs (B31 (MnP type), Pnma): density 6.81 g/cm³.", "Measured on CrAs (zincblende, F-43m): saturation moment per atom 1.5 μB (film, 300 K, epitaxial on GaAs(001), field in plane, SQUID magnetometry).", "Measured on CrAs (Pnma): volume 15.57 Å³/atom (diffraction)."], "structure": {"cell": {"a": 3.759, "c": 5.46}, "sites": [["Cr", "2a", 0, 0, 0], ["As", "2c", "1/3", "2/3", 0.25]], "relaxed_in": "r²SCAN", "before_relaxation": {"source": "a measured one from the Crystallography Open Database", "space_group": "Pnma", "cell": {"a": 5.741, "b": 3.486, "c": 6.222}, "sites": [["Cr", "4c", 0.01, 0.25, 0.19], ["As", "4c", 0.2, 0.25, 0.58]]}}, "notes_on_the_results": {"notes": ["Its volume ends 7% larger than in the measured structure from which it began, which is beyond the usual error.", "The crystal's relaxation began in space group Pnma with 8 atoms in the primitive cell, and ended within 0.03 Å of the higher symmetry of space group P6_3/mmc.", "Through its 6 As, Cr shares faces with 2 Cr, edges with 6 Cr, and corners with 12 Cr (Cr–As–Cr 130°).", "The formation energy is relative to antiferromagnetic bcc Cr and black As (not its usual form).", "No other structure of this formula was found to lie lower."]}, "run_times": {"relaxation_and_ground_state": ["r²SCAN single point, 17 runs (8 atoms, spin-polarised): from 8 s (90 k-points) to 25 s (320 k-points, light settings) on 4 vCPUs (AMD EPYC), summing to 4.8 min.", "r²SCAN single point, 21 runs (spin-polarised): from 7 s (8 atoms, 324 k-points, light settings) to 22 s (16 atoms, 192 k-points, light settings) on 16 vCPUs (AMD EPYC), summing to 5.1 min.", "r²SCAN relaxation, 16 runs (spin-polarised): from 11 s (8 atoms, 300 k-points, 3 steps) to 49 s (16 atoms, 150 k-points, 6 steps) on 16 vCPUs, summing to 6.4 min.", "r²SCAN single point with band energies (4 atoms, 3,240 k-points, bands at 883 k-points, spin-polarised): 25 s on 16 vCPUs (AMD EPYC).", "Together these used 3.5 vCPU-hours."]}}